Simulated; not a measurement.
{"formula": "TlCuPO4", "space_group": "C2/c", "property": "vacancy", "of": {"defect": "Cu vacancy", "charge": 0}, "method": {"name": "r²SCAN supercell, relaxed in a fixed cell", "program": "dft", "known_error": "In 25 pure metals the vacancy's energy was 0.3 eV from the measured one on average and up to 1.1 eV off, and five vacancies other than O's in compounds with a gap were 0.2 to 1.1 eV too low; no alloy or metallic compound was checked, and of magnetic compounds only two oxides, whose O vacancies were 0.3 and 0.9 eV too high."}, "notes": ["It is in an antiferromagnetic supercell of 140 atoms that repeats every 10.7 Å.", "In the compound the chemical potential of Cu is at most its element's, and wherever it is lower, the vacancy costs less by as much.", "Only the neutral defect was calculated, though in a crystal with a gap a charged one may cost less.", "The values leave out spin–orbit coupling.", "The remaining notes are on the crystal's structure and ground state.", "r²SCAN can choose the wrong magnetic order, or give one to a crystal that really has none."], "caution": "Some of these results are doubtful; see the notes after them.", "structure": {"cell": {"a": 6.737, "b": 6.938, "c": 17.953, "beta": 93.55}, "sites": [["Tl", "8f", 0.0076, 0.2056, 0.4378], ["Cu", "8f", 0.2484, 0.0755, 0.7494], ["P", "8f", 0.0299, 0.3259, 0.8538], ["O", "8f", 0.0937, 0.1409, 0.6602], ["O", "8f", 0.0944, 0.4888, 0.1616], ["O", "8f", 0.1252, 0.3314, 0.9322], ["O", "8f", 0.1965, 0.3252, 0.7948]], "relaxed_in": "r²SCAN", "starting_structure": "a calculated one from the Materials Project"}, "values": {"formation_energy_with_its_atom_put_in_its_element_eV": 3.37, "the_same_with_no_atom_moved_eV": 4.46, "element_as": "fcc Cu (space group Fm-3m)", "change_of_net_moment_muB": 1.0}, "ground_state": {"method": "r²SCAN", "program": "dft", "energy_above_hull_meV_per_atom": 0, "magnetic_order": "antiferromagnetic"}, "notes_on_the_results": {"notes": ["Relaxing moves the nearest atoms: 4 O by 0.05 to 0.39 Å outwards. The distances that shorten by 0.4 Å or more, to under 3.6 Å, are 1 O–Tl from 3.31 to 2.87 Å, 1 O–Tl from 3.81 to 3.31 Å and 1 O–Tl from 4.02 to 3.57 Å. One further O atom moves by 0.6 Å.", "The crystal's gap in r²SCAN is 1.66 eV, and the vacancy leaves 4.0 empty states in it, about 0.5 eV above the valence band. Further empty levels lie down to about 0.2 eV under the conduction band.", "Many real oxides, nitrides and halides trap a hole on one or two anions beside a cation's vacancy, and a functional without exact exchange tends to spread it. So such a vacancy's empty levels may lie much deeper in the gap, and nothing here shows that it is a shallow acceptor.", "A learned potential (PET-OMat) gave DFT its first guess. It also pushed the atoms around this vacancy to look for other minima, and the lowest that it reached in that way led DFT to the same energy as another starting structure. From the undistorted crystal, DFT reached the same energy. Four further starting structures for DFT had a new bond between two of the vacancy's anions. Those gave no clearly lower form.", "The remaining notes are on the crystal's structure and ground state.", "Without a U, the gap in r²SCAN of a compound with moments on an open d shell can be several times too narrow."]}, "run_times": {"this_property": ["The learned potential PET-OMat, relaxations of a supercell with a vacancy (139 atoms, 1 defect position): 5.8 min on 16 vCPUs (AMD EPYC).", "r²SCAN relaxation in a fixed cell, 8 runs (4 k-points, spin-polarised): from 3.6 min (140 atoms, 7 steps) to 6.6 min (139 atoms, 17 steps) on 16 vCPUs (AMD EPYC), summing to 40 min.", "r²SCAN single point, 4 runs (spin-polarised): from 30 s (28 atoms, 40 k-points) to 2.9 min (139 atoms, 8 k-points) on 16 vCPUs (AMD EPYC), summing to 6.5 min.", "r²SCAN single point (28 atoms, 20 k-points, spin-polarised): 49 s on 4 vCPUs (Intel Xeon).", "Together these used 14 vCPU-hours.", "Its runs, timed or not, include those on the perfect crystal, but not any shared ones behind its element's energy."]}}